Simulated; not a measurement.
{"formula": "Sn4As3", "space_group": "R-3m", "property": "surface energy and work function", "of": {"face": "(0 0 0 1)", "termination": "Sn, with As at 1.42 Å beneath it as cut"}, "method": {"name": "r²SCAN+rVV10 on a slab", "program": "dft", "known_error": "In our r²SCAN tests, work functions were 0.2 eV too low on average and up to 0.7 (37 faces of 16 crystals), and five elements' mean surface energies within 21% of measurement; compounds' are untested."}, "notes": ["The surface stress is rough: in our test on one face of a metal, it went from 0.8 to 1.9 N/m with the mesh and the thickness.", "The cut breaks 20.7 Sn–Sn (3.25 Å) bonds per nm², for the two new faces together.", "The slab is bare and stoichiometric. A learned potential (PET-OMat) chose its cut and starting positions, from which r²SCAN+rVV10 relaxed it. A reconstruction may have been missed, and no other thickness was tried.", "The values leave out spin–orbit coupling."], "structure": {"cell": {"a": 4.092, "c": 36.103}, "sites": [["Sn", "6c", 0, 0, 0.1357], ["Sn", "6c", 0, 0, 0.289], ["As", "3a", 0, 0, 0], ["As", "6c", 0, 0, 0.4297]], "relaxed_in": "r²SCAN+rVV10", "starting_structure": "a calculated one from the Materials Project", "slab": {"atoms": 7, "thickness_A": 12.0, "surface_cell": {"a": 4.09, "b": 4.09, "gamma": 120.0}}}, "values": {"surface_energy_J_per_m2": 0.52, "work_function_eV": 4.64, "tensile_surface_stress_averaged_over_directions_N_per_m": 1.2, "outer_atoms_move_out_from_slab_middle_A": {"Sn": 0.08}}, "ground_state": {"method": "r²SCAN+rVV10", "program": "dft", "energy_above_hull_meV_per_atom": 0, "magnetic_order": "none"}, "run_times": {"this_property": ["The learned potential PET-OMat, first guess at the structure, which DFT may not use (7 atoms): 10 s on 4 vCPUs (AMD EPYC).", "The learned potential PET-OMat, screening and relaxations of candidate slabs, 3 runs (at most 112 atoms): from 39 s (1 face) to 3.5 min (15 faces) on 16 vCPUs, summing to 4.9 min.", "r²SCAN+rVV10 relaxation in a fixed cell, 4 runs (cell with vacuum): from 9 s (7 atoms, 81 k-points, 4 steps) to 3.0 min (28 atoms, 27 k-points, 7 steps) on 16 vCPUs (AMD EPYC), summing to 4.5 min.", "r²SCAN+rVV10 single point (7 atoms, 196 k-points, cell with vacuum): 16 s on 4 vCPUs (AMD EPYC).", "r²SCAN+rVV10 single point, 6 runs: from 21 s (7 atoms, 1,176 k-points) to 1.7 min (28 atoms, 70 k-points, cell with vacuum) on 16 vCPUs (AMD EPYC), summing to 4.8 min.", "Together these used 3.8 vCPU-hours.", "These runs were for 4 cuts of its faces together."]}}